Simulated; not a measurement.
{"conductor": "Al3Zr (D023)", "grain_boundary": "asymmetric 60° boundary (3 1 -12)/(0 0 1)", "series": ["Asymmetric high-angle grain boundaries in Al3Zr (D023)"], "method_of_the_energies": "Plane-wave PAW DFT in our DFT code, at 0 K, without vibrations or spin–orbit coupling. The periodic cell has 248 atoms, and two boundaries about 15 Å apart, which an inversion makes alike. r²SCAN relaxed its atoms (to 0.015 eV/Å, on a coarser mesh, and without the program's test for saddles) and its third vector. The energies are single points on a mesh of 14 k-points in the whole zone, in a single layer along the normal, with a Gaussian smearing of 0.15 eV extrapolated to none, and with the search for lower electronic states on. Those in PBEsol and RPBE are on r²SCAN's structures, scaled evenly to each method's own bulk volume. The plane waves fade out smoothly around 450 eV in r²SCAN, 450 eV in PBEsol and 450 eV in RPBE. The boundary's energy is the excess over the perfect crystal, strained as each grain is, on the same k-points in the plane, so that much of their error cancels.", "method_of_the_resistance": "Landauer transmission at zero bias between two semi-infinite perfect crystals, from plane-wave PAW DFT in our DFT code, in r²SCAN, PBEsol and LAK (the meta-GGA of Lebeda, Aschebrock and Kümmel), all on one structure. The junction's potential comes from a slab of 535 atoms, with about 15 Å or more of each crystal, k-points that span 38 Å or more, a Gaussian smearing of 0.1 eV and no search for lower electronic states. Each crystal's potential comes from a bulk run of its own. The plane waves fade out smoothly around 300 eV in r²SCAN, 300 eV in PBEsol and 570 eV in LAK. The conductance per area, G, is averaged over the electrons' energies at 300 K, with the atoms at rest, and is summed over 34 inequivalent k-points in r²SCAN, on a fixed mesh of 8×8. With G₁ and G₂ the perfect crystals' ballistic conductances, the specific resistance is 1/G − (1/G₁ + 1/G₂)/2, a formula that takes the arriving electrons' directions to be randomised. 1 fΩ m² is 10⁻¹⁵ Ω m². The junction is one boundary of the periodic cell, cut midway to the next on each side, and not relaxed again. The program's second, refined self-consistent run was left out.", "structure_found_by": "Learned potentials only proposed the structures. 4 independent searches, and one more from their best, made 18,309 trials on the learned NEP89 and PET-MAD-XS, many with annealing, that varied the grains' slide and the boundary's number of atoms, and exchanged unlike atoms, at the crystal's own composition. The learned PET-MAD ranked the best, and another learned potential annealed the lowest again. r²SCAN relaxed 12 candidates, and this is the lowest that ended soundly, as the relaxation's mesh ranked them. No larger repeat was tried, and the search kept the boundary to a layer about 10 Å thick.", "tests": "These tests began from our usual meshes, which have a single layer of k-points along the normal. We tested one randomly drawn high-angle boundary in each of nine conductors, in r²SCAN. Grains about 1.7 times as thick changed the energy by at most 3%. Outside MoSi2, they changed the resistance by 4% in Cu and by under 2% in the rest. In six, 18 Å of each crystal in place of 11, and a finer sum over k-points, each changed the resistance by under 1%. MoSi2's changed by 7% with a longer slab and by 2% with a finer sum. Searches twice as long, from other seeds, changed the energy by at most 1.9% for eight boundaries in elemental metals and eight in compounds, but two of their resistances by 5 and 9%. For one boundary each in CoAl, RhAl, IrAl, NiSi and NiSi2, 22 Å of each crystal in place of 15 changed the resistance by at most 0.4%, though a crystal's potential had strayed by up to 0.5 eV. On 15 ordered grain boundaries in 11 conductors, 25 Å of each crystal in the slab changed the resistance by at most 0.5%. As a second code, SIESTA with TBtrans repeated 21 of our smaller general boundaries and faults in PBEsol, on the same structures and by the same formula. Of those, 9 had guests, and all were drawn at random. Our DFT code's whole resistance differed from SIESTA's by a median 0.9%, and by at most 19%.", "lab_check": "We found no usable measurement of the resistance of a boundary or fault in such a compound. On elemental metals' clean boundaries this method missed its lab check, as in earlier studies, since real polycrystals resisted up to several times as much. These energies haven't been compared with measurements.", "geometry": {"chosen": "At random, from the boundaries with unlike planes on the two sides that fit a small periodic cell, are turned by over 15° and lie over 10° from a symmetric one. It stands for a general boundary, but isn't a draw from a real film's.", "lower grain": {"plane": "(3 1 -12)", "along_x": "[-3 -3 -1]"}, "upper grain": {"plane": "(0 0 1)", "along_x": "[0 -1 0]"}, "disorientation_deg": 60, "that_smallest_equivalent_rotation's_axis_from_the_boundary's_normal_deg": 55, "largest_strain_of_either_grain_in_the_plane_percent": 0.41, "r²SCAN_lattice_constants_A": [4.002, 4.002, 17.224]}, "energy_J_m2": {"r²SCAN": 1.13, "PBEsol": 1.11, "RPBE": 1.0}, "resistance": {"r²SCAN": {"specific_resistance_fOhm_m2": 3.73, "conductance_per_fOhm_m2": 0.1487, "perfect_crystal's_ballistic_conductance_per_fOhm_m2": {"lower grain": 0.383, "upper grain": 0.295}, "percent_of_channels_reflected": {"lower grain": 61.2, "upper grain": 49.6}, "percent_that_must_reflect_for_want_of_a_channel_at_the_same_wavevector_of_this_cell": {"lower grain": 27.0, "upper grain": 5.0}, "change_in_the_resistance_on_every_other_k_point_percent": 0.9}, "PBEsol": {"specific_resistance_fOhm_m2": 3.72, "conductance_per_fOhm_m2": 0.1489, "perfect_crystal's_ballistic_conductance_per_fOhm_m2": {"lower grain": 0.384, "upper grain": 0.294}, "percent_of_channels_reflected": {"lower grain": 61.3, "upper grain": 49.4}, "percent_that_must_reflect_for_want_of_a_channel_at_the_same_wavevector_of_this_cell": {"lower grain": 28.0, "upper grain": 6.0}, "change_in_the_resistance_on_every_other_k_point_percent": 0.5}, "LAK": {"specific_resistance_fOhm_m2": 3.68, "conductance_per_fOhm_m2": 0.1504, "perfect_crystal's_ballistic_conductance_per_fOhm_m2": {"lower grain": 0.384, "upper grain": 0.299}, "percent_of_channels_reflected": {"lower grain": 60.9, "upper grain": 49.8}, "percent_that_must_reflect_for_want_of_a_channel_at_the_same_wavevector_of_this_cell": {"lower grain": 27.0, "upper grain": 6.0}, "change_in_the_resistance_on_every_other_k_point_percent": 1.1}}, "its_range_across_methods_as_percent_of_their_mean": 1.3, "resistivity_that_one_such_boundary_across_a_line_every_10_nm_would_add_uOhm_cm": {"r²SCAN": 37.3, "PBEsol": 37.2, "LAK": 36.8}, "resistance_over_that_of_a_wall_that_scatters_every_electron_at_random": {"r²SCAN": 1.2, "PBEsol": 1.2, "LAK": 1.2}, "copper_by_the_same_methods": {"of": "the mean of six asymmetric high-angle grain boundaries", "specific_resistance_fOhm_m2": {"r²SCAN": 0.185, "PBEsol": 0.184, "LAK": 0.19}, "this_one's_over_that": {"r²SCAN": 20, "PBEsol": 20, "LAK": 19}}, "another_form_of_this_boundary": {"about": "In r²SCAN, the next form, as the relaxation's mesh ranked them.", "energy_J_m2": 1.16, "specific_resistance_fOhm_m2": 3.81}, "the_boundary": {"about": "In r²SCAN, against the perfect crystal with as many atoms. An atom is disturbed if its dozen or so nearest neighbours lie, as a root mean square, over 0.28 Å from their places on either side, where one of the wrong element counts as missing.", "repeat's_area_A2": 144.7, "excess_volume_A3_per_A2": 0.21, "disturbed_atoms_per_nm2": 30.4, "thickness_of_their_layer_A": 6.0, "change_in_pairs_within_3.51_A_per_nm2": {"Al–Al": -6.9, "Al–Zr": -8.3, "Zr–Zr": 1.4}, "shortest_distances_A": {"Al–Al": {"here": 2.57, "in_the_bulk": 2.83}, "Al–Zr": {"here": 2.66, "in_the_bulk": 2.83}, "Zr–Zr": {"here": 3.23, "in_the_bulk": 4.0}}, "roomiest_hole's_distance_to_its_atoms_A": {"here": 2.32, "in_the_bulk": 2.02}}, "structure": {"repeat_in_the_plane_A": [[12.0487, 0.0, 0.0], [-3.9871, 12.0096, 0.0]], "lower_crystal": {"fills_the_heights_below_A": -0.475, "vectors_A": [[-12.0487, 0.0, 0.0], [3.9871, -12.0096, 0.0], [-1.9873, 3.3404, 0.9499]], "atoms_A": [["Zr", 3.649, 8.545, 2.922], ["Zr", -5.661, 5.453, -5.772], ["Al", 4.112, 8.033, 5.699], ["Al", 4.106, 10.697, 4.749], ["Al", 1.059, 7.019, 2.849], ["Al", 1.053, 9.683, 1.9], ["Al", 0.528, 7.508, 0.006], ["Al", -2.54, 6.49, -2.855]]}, "atoms_between_A": [["Zr", 2.451, 1.465, -0.148], ["Al", 5.04, 3.006, -0.038], ["Al", 0.517, 7.507, -0.007], ["Al", -1.994, 6.005, 0.0], ["Al", 0.0, 0.0, 0.0], ["Al", 7.545, 4.502, 0.007], ["Al", 3.021, 9.004, 0.038], ["Zr", 5.611, 10.545, 0.148], ["Zr", 0.443, 4.808, 0.861], ["Al", 5.05, 0.325, 0.92], ["Al", 3.039, 6.331, 0.954], ["Al", 5.512, 7.838, 0.957], ["Al", -1.446, 10.871, 0.961], ["Al", 8.054, 9.367, 0.963], ["Al", 10.059, 3.328, 0.969], ["Zr", 7.633, 1.855, 1.04], ["Zr", -1.558, 8.182, 1.796], ["Al", 0.509, 2.174, 1.833], ["Al", 3.038, 3.65, 1.863], ["Al", 1.045, 9.698, 1.877], ["Al", 8.037, 6.705, 1.88], ["Zr", 5.636, 5.189, 1.974], ["Al", 3.549, 11.18, 1.977], ["Al", 10.037, 0.674, 1.986], ["Al", 5.564, 2.468, 2.754], ["Al", 3.095, 0.976, 2.76], ["Zr", -3.523, 11.518, 2.805], ["Al", -1.522, 5.53, 2.816], ["Al", 1.085, 6.962, 2.819], ["Al", 8.092, 4.047, 2.873], ["Al", 6.058, 10.008, 2.928], ["Zr", 3.625, 8.484, 2.978], ["Zr", 10.525, 2.883, 3.749], ["Al", 8.553, 8.926, 3.763], ["Al", 1.056, 4.385, 3.764], ["Al", 3.561, 5.738, 3.851], ["Al", 6.007, 7.36, 3.865], ["Al", -0.95, 10.454, 3.871], ["Al", 8.059, 1.431, 3.909], ["Zr", 1.675, 11.914, 3.976], ["Al", 1.079, 1.722, 4.475], ["Al", -0.97, 7.698, 4.483], ["Al", 1.432, 9.094, 4.568], ["Zr", 8.447, 6.318, 4.638], ["Zr", 3.728, 2.984, 4.692], ["Al", 6.108, 4.553, 4.716], ["Al", 10.478, 0.205, 4.802], ["Al", 4.089, 10.589, 4.824], ["Zr", 6.59, 9.517, 5.767], ["Al", -3.001, 11.275, 5.803], ["Zr", 1.671, 6.469, 5.829], ["Al", 3.967, 8.18, 6.128], ["Al", 6.084, 2.279, 6.281], ["Al", 8.358, 4.088, 6.287], ["Al", 3.946, 0.355, 6.324], ["Al", 0.211, 4.056, 6.333], ["Al", 9.193, 8.547, 6.42], ["Al", -1.514, 6.123, 6.476], ["Al", 6.272, 6.597, 6.517], ["Al", 8.108, 0.509, 6.517], ["Al", 10.32, 2.288, 6.554], ["Al", 4.116, 4.823, 6.569], ["Al", 1.98, 10.643, 6.621], ["Al", -0.037, 8.648, 6.736], ["Al", 2.087, 2.286, 6.775], ["Al", 2.154, 8.415, 8.319], ["Al", 10.237, 0.356, 8.44], ["Al", 2.17, 4.497, 8.48], ["Zr", 8.324, 6.454, 8.485], ["Al", 6.225, 4.478, 8.519], ["Zr", 4.175, 10.414, 8.526], ["Zr", 8.184, 2.428, 8.587], ["Zr", 8.267, 10.4, 8.589], ["Al", 6.25, 8.477, 8.605], ["Al", 2.164, 0.403, 8.609], ["Zr", 4.178, 2.483, 8.611], ["Al", 10.237, 4.368, 8.618], ["Al", 6.159, 0.466, 8.626], ["Zr", 4.207, 6.508, 8.653], ["Zr", 0.169, 6.408, 8.692], ["Zr", 0.174, 2.407, 8.754], ["Zr", 0.195, 10.507, 8.791], ["Al", -1.756, 8.46, 8.818], ["Al", 6.219, 10.45, 10.64], ["Al", 4.212, 8.47, 10.644], ["Al", 8.206, 0.426, 10.646], ["Al", 6.25, 6.442, 10.649], ["Al", 8.215, 4.454, 10.651], ["Al", 4.199, 4.465, 10.667], ["Al", 6.199, 2.466, 10.669], ["Al", 8.207, 8.438, 10.671], ["Al", 2.197, 6.442, 10.683], ["Al", 0.149, 0.409, 10.688], ["Al", 2.232, 10.461, 10.69], ["Al", 10.198, 2.4, 10.703], ["Al", -1.829, 6.421, 10.703], ["Al", 2.203, 2.451, 10.715], ["Al", 0.196, 4.432, 10.718], ["Al", 4.193, 0.485, 10.719], ["Al", -1.831, 10.466, 10.725], ["Al", 0.24, 8.446, 10.736], ["Zr", 4.217, 6.456, 12.702], ["Zr", 4.217, 10.45, 12.71], ["Zr", 8.208, 2.445, 12.713], ["Zr", 8.221, 6.449, 12.717], ["Zr", 8.225, 10.452, 12.722], ["Zr", 0.195, 6.444, 12.727], ["Zr", 0.203, 10.454, 12.728], ["Zr", 0.176, 2.436, 12.728], ["Zr", 4.204, 2.463, 12.732], ["Al", 6.218, 8.452, 12.809], ["Al", 6.205, 0.448, 12.824], ["Al", 6.214, 4.456, 12.833], ["Al", 10.208, 0.44, 12.844], ["Al", 2.199, 4.45, 12.853], ["Al", 10.222, 4.438, 12.857], ["Al", -1.811, 8.449, 12.858], ["Al", 2.184, 0.451, 12.87], ["Al", 2.21, 8.451, 12.879], ["Al", 6.223, 10.45, 14.966], ["Al", 6.214, 6.448, 14.968], ["Al", 10.216, 2.45, 14.971], ["Al", 4.215, 8.445, 14.972], ["Al", 8.227, 8.444, 14.972], ["Al", 6.204, 2.439, 14.973], ["Al", 8.202, 0.451, 14.975], ["Al", -1.815, 6.453, 14.975], ["Al", 8.217, 4.446, 14.976], ["Al", 2.191, 2.448, 14.981], ["Al", 2.207, 6.442, 14.983], ["Al", 0.175, 0.44, 14.982], ["Al", 4.205, 4.454, 14.985], ["Al", -1.805, 10.459, 14.985], ["Al", 2.206, 10.458, 14.986], ["Al", 0.193, 4.443, 14.987], ["Al", 4.195, 0.446, 14.989], ["Al", 0.198, 8.454, 14.991]], "upper_crystal": {"fills_the_heights_above_A": 16.05, "vectors_A": [[0.0097, 4.0032, 0.0], [-4.0162, 0.0, 0.0], [2.0031, -2.0015, 8.605]], "atoms_A": [["Zr", 4.188, -1.557, 12.719], ["Zr", 4.188, -1.557, 25.844], ["Al", 4.193, 0.444, 10.676], ["Al", 2.18, -1.557, 10.676], ["Al", 4.193, 0.444, 14.979], ["Al", 2.18, -1.557, 14.979], ["Al", 4.188, -1.557, 17.121], ["Al", 4.188, -1.557, 21.442]]}}, "run_times": ["r²SCAN relaxation of the bulk, in our DFT code (8 atoms): 280 s on 16 vCPUs (Intel Xeon).", "r²SCAN relaxation of the two strained crystals, in our DFT code (8 atoms): 54 s on one H100.", "search for the boundary's low forms, on the learned potentials NEP89, PET-MAD-XS and PET-MAD, 5 runs: 6,256 to 6,280 s each on 32 vCPUs (AMD EPYC).", "anneals by molecular dynamics, and relaxations with a learned potential, and not DFT, 2 runs (248 to 272 atoms): 625 to 626 s each on one shared H100.", "r²SCAN relaxation of a form of the boundary, in our DFT code, 12 runs (248 to 272 atoms): 13 to 26 s each on one H100.", "r²SCAN single points of the grains' perfect crystals, in our DFT code, 2 runs (8 atoms): 16 to 21 s each on one H100.", "r²SCAN single point of the bicrystal, in our DFT code, 2 runs (248 to 272 atoms): 42 to 59 s each on one H100.", "PBEsol relaxation of the bulk, in our DFT code (8 atoms): 26 s on one H100.", "PBEsol single point of the bicrystal, in our DFT code (248 atoms): 29 s on one H100.", "PBEsol single points of the grains' perfect crystals, in our DFT code (8 atoms): 16 s on one H100.", "RPBE relaxation of the bulk, in our DFT code (8 atoms): 16 s on one H100.", "RPBE single point of the bicrystal, in our DFT code (248 atoms): 27 s on one H100.", "RPBE single points of the grains' perfect crystals, in our DFT code (8 atoms): 12 s on one H100.", "r²SCAN transmission in our DFT code, 2 runs (535 to 543 atoms): 164 to 167 s each on one H100.", "PBEsol transmission in our DFT code (535 atoms): 175 s on one H100.", "LAK transmission in our DFT code (535 atoms): 755 s on one H100."]}